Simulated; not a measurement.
{"formula": "BaAs", "space_group": "Immm", "property": "band gap", "method": {"name": "HSE06, without phonons or spin–orbit coupling, but for the values that name the coupling", "program": "dft", "known_error": "In our tests on 27 semiconductors to which it gave under 1 eV, HSE06 missed the measured gap by 0.2 eV on average."}, "notes": ["HSE06's band edges were sought on its k-mesh, at points where the ground state's bands lie at or near their edges, and where its own levels pointed to a narrower gap. So a place that symmetry doesn't fix is usually taken from those bands, and is only rough.", "Coordinates of k are in the reciprocal axes of the conventional cell."], "structure": {"cell": {"a": 4.859, "b": 7.247, "c": 8.543}, "sites": [["Ba", "4i", 0, 0, 0.2706], ["As", "4g", 0, 0.3293, 0]], "relaxed_in": "r²SCAN+rVV10", "starting_structure": "a calculated one from the Open Quantum Materials Database"}, "values": {"band_gap_eV": 0.75, "gap_type": "indirect", "valence_top_at": "zone-boundary point k = (0, 0, 1)", "conduction_bottom_at": "near k = (0, 0.5, 0)", "least_direct_gap_eV": 1.19, "least_direct_gap_at": "zone-boundary point k = (0, 0, 1)", "band_gap_with_spin_orbit_eV": 0.74}, "ground_state": {"method": "r²SCAN+rVV10", "program": "dft", "energy_above_hull_meV_per_atom": 48, "band_gap_eV": 0.41, "magnetic_order": "none"}, "notes_on_the_results": {"notes": ["The gap with spin–orbit coupling is HSE06's, less the 0.01 eV that the coupling takes from the gap in r²SCAN on this structure.", "The remaining notes are on the crystal's structure and ground state.", "Another structure of this formula, one built by analogy with a form of SrAs, in space group P-62m, lies 47 meV per atom below the crystal."]}, "run_times": {"this_property": ["HSE06 single point with band energies (4 atoms, 144 k-points, bands at 4 k-points): 12 s on 16 vCPUs (AMD EPYC).", "r²SCAN single point, 2 runs (4 atoms): 4 s (72 k-points) and 6 s (288 k-points) on 4 vCPUs (AMD EPYC).", "r²SCAN single point with band energies, 2 runs (4 atoms, 192 k-points): 8 s (bands at 21 k-points) and 11 s (bands at 137 k-points) on 4 vCPUs (AMD EPYC).", "r²SCAN+SOC single point with band energies (4 atoms, 96 k-points, with a search for the band edges over many further k-points): 11 s on 16 vCPUs (AMD EPYC).", "Together these used 8.1 vCPU-minutes.", "Of these, the runs added for a study of the band edges with spin–orbit coupling (methods run: r²SCAN, r²SCAN+SOC) used 4.9 vCPU-minutes.", "A calculation may also rest on runs that weren't added for it."]}}